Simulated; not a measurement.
{"subject": "Diffusion of one Cu adatom on W(110) under 3% of biaxial tension", "series": ["Adatoms on W(110) under 3% of biaxial tension, in which the adatom changes", "Cu adatoms on W(110), under strain, in which the biaxial strain changes"], "substrate": "The cell has W₆₄ and one adatom, in 11.28 × 11.28 Å at 109°, and is 22.2 Å high. It was cut from the bcc crystal (a = 3.162 Å in r²SCAN+rVV10), with close-packed rows along x, and its lowest 32 atoms are held. The clean slab was relaxed in each semilocal method, also from one random shake, which found nothing lower by over 0.02 eV. No other reconstruction was tried, whatever the real face does.", "method": {"r²SCAN+rVV10": "Plane-wave PAW in the DFT code, with a cutoff of 450 eV (the middle of a smooth one), 3 × 3 k-points centred on Γ, Gaussian smearing of 0.15 eV extrapolated to zero, and a dipole correction. Sites and saddles were run without spin, unless a test of each found a lower magnetic state. Each site and saddle is converged to 0.03 eV/Å on DFT's own forces, and each saddle's DFT curvature along its path is negative or nearly zero, unless a doubt says otherwise. Forces had an SCF tolerance of 1e-6 eV an atom, which is looser than the default. Each energy had the default, and the program's search for lower electronic states.", "PBEsol": "Converged in the same way at its own lattice constant (-0.2%), with a cutoff of 420 eV. Its points began at r²SCAN+rVV10's, and it had no search of its own for other sites or paths.", "RPBE": "Converged in the same way at its own lattice constant (+1.1%), with a cutoff of 420 eV. Its points began at r²SCAN+rVV10's, and it had no search of its own for other sites or paths.", "search": "The learned potential PET-MAD-S v1.6.0, corrected to this case's 8 r²SCAN+rVV10 points, proposed the structures. From 6 unlike places it found 1 site and traced 2 paths between sites, and 2 exchanges with one surface atom, of which DFT followed the lowest if it came within about 0.6 eV of the hops. Every energy here is DFT's, but which sites a saddle joins, and the stability of each point in other directions, rest on that corrected potential. An exchange that DFT didn't follow can still end far below the adatom's lowest site.", "left_out": "The energies have no zero-point or thermal part, and no spin–orbit coupling. The cell is neutral, and the surface has no defects but those named."}, "known_errors": ["No measurement on a strained, capped, alloyed or partly covered metal was compared. Against 87 measured barriers on flat faces, mostly of metals, r²SCAN+rVV10's median error is 26% (0.08 eV), more often too high than too low, which misses our mark of 20%. Between cases that share an adatom or a substrate and differ by over 0.1 eV, it has the right order in 169 of 186 pairs, with a mean error of 47% of the mean difference. The measurements have errors too, and those of different laboratories sometimes differ severalfold. On the 67 that all three have, the median errors are 25% in r²SCAN+rVV10, 26% in PBEsol and 19% in RPBE.", "Against 26 measured adsorption energies of metal atoms, nearly all on metals, r²SCAN+rVV10's median error is 26% (0.53 eV; always guessing the measured median gives 15%), and it binds too strongly in 21. That misses our mark of 10%.", "A harder search from other starts, begun on another potential, was made for 24 random cases of this sort. It changed none of 31 barriers by over 0.03 eV, and 2 more had a value in only one of the searches. Rearranged structures are only met by chance, and it met one over 0.1 eV below the usual search's lowest in 1 of those cases. In one its lowest site was 1.6 eV (20%) higher.", "In 15 random cases on flat metals, two more layers with a finer k-mesh and more vacuum changed barriers by a mean of 0.01 eV (2% of their mean size) and at most 0.03 eV, and adsorption energies by a mean of 0.04 eV (1% or less of their mean size) and at most 0.14 eV. In 1 case the larger cell gave no barrier. In one more the two cells' lowest sites were unlike structures, 2.8 eV apart.", "In 11 random cases on flat metals, a wider cell changed barriers by a mean of 0.01 eV (3% of their mean size) and at most 0.07 eV, and adsorption energies by a mean of 0.04 eV (1% of their mean size) and at most 0.11 eV. In one more the two cells' lowest sites were unlike structures, 1.1 eV apart."], "meanings": "An adsorption energy is from the clean slab and the free atom, and is negative where the atom binds. A barrier for hopping is the highest saddle on the lowest route that was found from the adatom's lowest site to a copy of it, less that site's energy. A structure counts as rearranged, and not as a site, if an atom of the slab has left its place, or if the adatom lies over 2 Å below where it would touch the slab from above (by covalent radii).", "energies_eV": {"barrier for hopping, in the easiest direction": {"r²SCAN+rVV10": 0.355, "PBEsol": 0.357, "RPBE": 0.276}, "adsorption energy": {"r²SCAN+rVV10": -3.999, "PBEsol": -3.955, "RPBE": -3.133}}, "agreement_between_methods": ["The barrier for hopping spans 0.081 eV among these 3 methods, or 25% of their mean size.", "The adsorption energy spans 0.866 eV among these 3 methods, or 23% of their mean size.", "They agree on the sign of each energy that more than one of them gives."], "rates_per_second": {"about": "At 25, 100, 250 and 400 °C, for crossing one copy of that saddle from the site that its barrier counts from, by transition-state theory with no tunnelling or recrossing. Every method takes r²SCAN+rVV10's prefactors, which treat the adatom alone, on a held slab, as a quantum harmonic oscillator. The prefactors haven't been checked against measurements, and an error of 0.1 eV in a barrier changes a rate 49-fold at 25 °C and 5.6-fold at 400 °C.", "hopping, in the easiest direction": {"prefactor": "7.8e11, 7.8e11, 7.8e11, 7.8e11 (from vibrations of 0.7, 4.0 and 5.4 THz at the site, and 3.5 and 5.8 THz across the saddle)", "r²SCAN+rVV10": "7.8e5, 1.3e7, 3.0e8, 1.7e9", "PBEsol": "7.2e5, 1.2e7, 2.8e8, 1.7e9", "RPBE": "1.7e7, 1.5e8, 1.7e9, 6.7e9", "fastest_over_slowest": "23, 12, 6, 4"}}, "routes_in_r²SCAN+rVV10": {"barrier for hopping, in the easiest direction": "Routes of this height span the whole plane. On the corrected potential one of them has 1 move, of 2.8 Å, and advances by (-0.9, 2.7) Å."}, "sites_and_saddles_in_r²SCAN+rVV10": {"lowest site": {"place": "a long bridge (the lattice's own site)", "nearest_neighbours_A": "2 W at 2.48, 1 W at 2.83, 1 W at 2.97", "height_over_the_clean_slab's_outermost_atom_A": 1.8, "most_displaced_atom_of_the_slab": "W, by 0.08 Å", "adatom's_Bader_charge_e": -0.28, "adatom's_Hirshfeld_moment_muB": 0.0, "change_in_the_work_function_eV": -0.13, "atoms_around_the_adatom_A": "Cu 0.00 0.00 0.00; W -1.07 -1.34 -1.80; W 0.91 1.45 -1.80; W 1.81 -1.28 -1.76; W -1.95 1.38 -1.76; W -0.08 0.05 -3.89"}, "saddle of the hop": {"energy_over_the_lowest_site_eV": 0.355, "place": "a short bridge", "nearest_neighbours_A": "2 W at 2.47", "height_over_the_clean_slab's_outermost_atom_A": 1.98, "most_displaced_atom_of_the_slab": "W, by 0.07 Å", "adatom's_Bader_charge_e": -0.22, "adatom's_Hirshfeld_moment_muB": 0.0, "change_in_the_work_function_eV": -0.23, "adatom's_rough_share_of_the_motion_along_the_path": 0.99, "atoms_around_the_adatom_A": "Cu 0.00 0.00 0.00; W 0.50 -1.39 -1.98; W -0.50 1.39 -1.98; W -2.34 -1.32 -1.96; W 2.34 1.32 -1.96; W -3.29 1.34 -1.97; W 3.29 -1.34 -1.97"}}, "clean_surface": {"work_function_eV": {"r²SCAN+rVV10": 4.85, "PBEsol": 4.8, "RPBE": 4.55}, "top_layer's_d_band_centre_from_the_Fermi_level_eV": {"r²SCAN+rVV10": {"W": 0.07}}}, "free_atom": {"moment_muB": {"r²SCAN+rVV10": 1.0, "PBEsol": 1.0, "RPBE": 1.0}}, "run_times": ["r²SCAN+rVV10 relaxation of a bulk metal in the DFT code (1 atoms): 9 s on 8 vCPUs (AMD EPYC).", "r²SCAN+rVV10 relaxation of a clean slab (64 atoms): 387 s on 16 vCPUs (AMD EPYC).", "search for sites and paths on the learned potential PET-MAD-S v1.6.0 (65 atoms): 170 s on 8 vCPUs (AMD EPYC).", "r²SCAN+rVV10 single points that steer the search in the DFT code, 2 runs (65 atoms): 62 to 110 s each on 16 vCPUs (AMD EPYC).", "search for sites and paths on the learned potential PET-MAD-S v1.6.0, corrected to the DFT points so far, 2 runs (65 atoms): 125 to 257 s each on 8 vCPUs (AMD EPYC).", "r²SCAN+rVV10 points that settle a minimum, and its search for lower states, in the DFT code (65 atoms): 462 s on 16 vCPUs (AMD EPYC).", "r²SCAN+rVV10 points that settle a saddle, and its search for lower states, in the DFT code (65 atoms): 1,134 s on 16 vCPUs (Intel Xeon).", "r²SCAN+rVV10 single point of a clean slab, with the search for lower states, in the DFT code (64 atoms): 811 s on 16 vCPUs (Intel Xeon).", "r²SCAN+rVV10 states of a free atom in the DFT code (1 atoms): 31 s on 8 vCPUs (AMD EPYC).", "r²SCAN+rVV10 single points for the adatom's vibrations in the DFT code, 2 runs (65 atoms): 307 to 328 s each on 16 vCPUs (Intel Xeon).", "PBEsol relaxation of a bulk metal in the DFT code (1 atoms): 8 s on 8 vCPUs (AMD EPYC).", "PBEsol relaxation of a clean slab, 2 runs (64 atoms): 20 to 214 s each on 16 vCPUs (AMD EPYC).", "PBEsol single point of a clean slab, with the search for lower states, in the DFT code (64 atoms): 203 s on 16 vCPUs (AMD EPYC).", "PBEsol states of a free atom in the DFT code (1 atoms): 11 s on 8 vCPUs (AMD EPYC).", "PBEsol points that settle a minimum, and its search for lower states, in the DFT code (65 atoms): 656 s on 16 vCPUs (Intel Xeon).", "PBEsol points that settle a saddle, and its search for lower states, in the DFT code (65 atoms): 339 s on 16 vCPUs (AMD EPYC).", "RPBE relaxation of a bulk metal in the DFT code (1 atoms): 7 s on 8 vCPUs (AMD EPYC).", "RPBE relaxation of a clean slab, 2 runs (64 atoms): 21 to 214 s each on 16 vCPUs (AMD EPYC).", "RPBE single point of a clean slab, with the search for lower states, in the DFT code (64 atoms): 213 s on 16 vCPUs (AMD EPYC).", "RPBE states of a free atom in the DFT code (1 atoms): 11 s on 8 vCPUs (AMD EPYC).", "RPBE points that settle a minimum, and its search for lower states, in the DFT code (65 atoms): 499 s on 16 vCPUs (AMD EPYC 9755).", "RPBE points that settle a saddle, and its search for lower states, in the DFT code (65 atoms): 724 s on 16 vCPUs (Intel Xeon)."]}